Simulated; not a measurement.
{"subject": "A step of wet etching: the Si–O bond of SiF₃–OZr(OH)₃, attacked in water by H₃PO₄, with 3 further water molecules", "context": "The cluster is a free molecule that stands for one site of a silicate of Zr, with no lattice to hold it. A metal starts with at most four neighbours here, fewer than it has in many solids, and so may react far more easily than its film. Its levels include its uptake of water, which is taken to be fast, so they aren't like for like with a nonmetal's. It can take up only the case's own few waters, which it shares with any second metal, so it may still have too few. The etchant is met in hot phosphoric acid. Clusters and etchants are crossed systematically, so this needn't be a workable etch, and one step's rate isn't a film's etch rate.", "cluster_smiles": "[OH][Zr]([OH])([OH])[O:2][Si:1](F)(F)F", "etchant_smiles": "[OH:3]P(O)(O)=O", "numbered_atoms": "1 is the centre, 2 leaves it, and 3 or an atom like it attacks. Protons on N, O, S and halogens are free to move, so the names are of the starting forms.", "total_charge": 0, "method": {"search": "A learned potential (OrbMol-v2), with a correction for the solvent that we fitted to DFT, searched at random for the complexes, intermediates and saddles, with protons passing directly or by way of the other molecules. It kept only paths on which the named etchant breaks the named bond, though a water may bind the centre too, and which leave the cluster's other bonds whole. So an attack by another of the molecules, on another bond or on a capping group may be faster. It also left out structures with a further bridge to a metal, which can be much lower. Most of that search ran on a quicker network that we taught to copy the potential, which then refined the lowest. A second search tried more of the waters on each metal, and other ways of sharing them and their protons, at the minima and saddles of the likelier paths, and a third did so again at those that then seemed to decide the barrier. DFT converged those that seemed clearly lower, and ωB97M-V chose among them. B3LYP-D4 binds each of a metal's ligands about 10 kJ/mol more weakly than ωB97M-V. That, and its liking for H₃O⁺, were then allowed for in choosing those forms, the paths and the side wells. All structures are closed shells, so no path by way of radicals, or of the solid's own electrons and holes, was searched.", "structures_and_vibrations": "B3LYP-D4 in PySCF, in a C-PCM continuum of water with SMD's radii (but at least 2 Å for metals), then converged the lowest candidates, followed each saddle downhill to both its ends by relaxations in short steps, and gave the vibrations, by differences of its forces. Its basis is def2-SVP on H to F, and def2-TZVP on heavier atoms without the main groups' f functions, with diffuse functions on N, chalcogens and halogens. Every structure, vibration and energy here is from DFT or beyond. ", "energies": "Final energies are single points by PySCF, in the def2-TZVPD basis with density fitting, in SMD's continuum of water at 25 °C, with SMD18's radii for Br and I and at least 2 Å for each metal. Elements past Kr have def2's scalar-relativistic core potentials, and there is no other relativity, no spin–orbit coupling and no counterpoise correction. The second continuum is C-PCM, with 1.2 times the van der Waals radii (1.32 Å for H, and at least 2.4 Å for metals) and no surface tensions. The values in a vacuum are on the same structures. There most ions with two or more negative charges don't bind their last electrons, which only the basis holds in. CCSD(T) is a composite estimate of its basis limit in a vacuum, with ωB97M-V's solvation energy added: Hartree–Fock in quadruple zeta, MP2's correlation extrapolated from triple and quadruple zeta (both by PySCF), and Psi4's DLPNO-CCSD(T) less its local MP2 in triple zeta, with its normal cut-offs, but for a tight one on pairs and looser ones on triples. The bases are jun-cc-pV(n+d)Z for H, B to F and Al to Cl, cc-pwCVnZ for the d block, and aug-cc-pwCVnZ less its highest diffuse shell for the heavier p block, with core potentials from Cu on. The d block's outer cores and the heavier p block's d shells are correlated, and other cores are frozen. On 14 small reactions of ours, the local approximation was 0.014 eV (0.6% of their mean size) from canonical CCSD(T) on average, and at most 0.04 eV (3%), and bound every complex a little too weakly.", "charges_and_bond_orders": "Charges, Wiberg's bond orders (both in intrinsic atomic orbitals) and frontier levels are ωB97M-V's in SMD. Atoms are numbered by their lines in that point's own structure, and angles are in degrees.", "free_energies": "A free energy adds to each method's energy the zero-point and thermal terms of a rigid rotor and harmonic oscillator, with Grimme's free-rotor entropy for soft modes, at 1 mol/L. Each state is the lowest arrangement that was found for it, with no symmetry number or entropy of conformers, so values are for one bond. Changes of conformer and of hydrogen bonds, the moves of protons away from an intermediate's centre or within the reactants' and products' complexes, and a metal's uptake of water are all taken to be fast.", "barriers_and_rates": "The barrier is the largest rise in free energy along the path, from the separate reactants, their complex, or any intermediate that is reached before that rise's top. B3LYP-D4, with estimated thermal terms, judges which minima off the path are so reached. But where such a minimum seemed deep enough to raise the barrier, and its way in lay within about 30 kJ/mol of that top, ωB97M-V at 25 °C settles it for all methods. Every method's barrier is along the path that is lowest by ωB97M-V, which needn't be its own lowest. Rates are Eyring's, with no tunnelling or recrossing. The continuum is that of pure water at 25 °C at every temperature, which is a rough stand-in for a hot or concentrated bath, and its own entropy is counted in the energy. Bringing molecules together costs a gas's entropy here, so a barrier from the separate reactants probably grows too fast with temperature, by roughly 15 kJ/mol in 100 K, and these rates give no reliable activation energy."}, "known_errors": "These calculations missed their check against measurements, in every method. On 31 measured rates of molecules in water, ωB97M-V's barriers are 13 kJ/mol (17%) off on average, which is over a hundredfold in rate. It orders 49 of 53 clearly different pairs of molecules' rates rightly, but its differences are about as far off as the measured ones are large. Against 19 etch rates of Si, Ge and their compounds, each taken as one site's barrier, it's 27 kJ/mol (30%) off, and orders only 16 of 21 clear pairs rightly, so it doesn't predict selectivities. Its 22 activation energies are 30 kJ/mol (51%) too low on average. No molecule tested an oxidation, fluoride's attack on Si, or any bond of Si or Ge but Si–O, and nothing tested HfO₂, ZrO₂, a low-k film or any III–V compound but AlN. For Si–O bonds, ωB97M-V's barriers are 13 kJ/mol (19%) too high on average for four methylsiloxanes with H₃O⁺ and OH⁻, but 30 (30%) too low against six etch rates of silica. In our own tests, three new searches in place of the one, with an earlier and less thorough way of following them up, moved 102 barriers by 4 kJ/mol (6%) on average, 13 of them by over 10, and by at most 26. Converging and vibrating the structures again in a triple-zeta basis on every atom moved 21 smaller cases' barriers by 1.2 kJ/mol (1.4%) on average, and by at most 4. The forces leave out the grid's response. Adding it, on a finer grid, moved 34 structures' free energies by 0.3 kJ/mol on average (0.4% of a typical barrier), and by at most 3.", "separate_reactants": {"about": "The zero of every level is the cluster alone at 1 mol/L, and the etchant together with its waters at 1 mol/L, each in the continuum. Its metal has taken up no more water there, so the other levels include any that it then binds.", "cluster": {"centre": "Si6", "centre's_charge": 2.12, "centre's_neighbours": [{"atoms": "Si6–O5", "group": "O(Zr), which leaves", "length_ang": 1.564, "bond_order": 0.9, "charge": -0.98, "hydrogen_bonds_accepted": 0}, {"atoms": "Si6–F7", "group": "F", "length_ang": 1.594, "bond_order": 0.64, "charge": -0.58, "hydrogen_bonds_accepted": 0, "angle_from_the_leaving_atom": 114}, {"atoms": "Si6–F8", "group": "F", "length_ang": 1.594, "bond_order": 0.64, "charge": -0.58, "hydrogen_bonds_accepted": 0, "angle_from_the_leaving_atom": 113}, {"atoms": "Si6–F9", "group": "F", "length_ang": 1.594, "bond_order": 0.64, "charge": -0.58, "hydrogen_bonds_accepted": 0, "angle_from_the_leaving_atom": 113}], "highest_filled_eV": -11.556, "lowest_empty_eV": 0.479}, "etchant_with_its_waters": {"molecules": "H₃PO₄ + 3 H₂O", "highest_filled_eV": -11.023, "imaginary_modes_counted_as_real_per_cm": ["14i"]}}, "mechanism": "associative: the centre takes a new group, and the bond breaks afterwards", "lowest_path_found": [{"point": "the reactants' complex", "molecules": "SiZrH₈O₆F₃⁺ + H₂PO₄⁻ + H₂O", "free_energy_at_25_C_kJ_per_mol": {"ωB97M-V": -54.8, "PBE0-D3(BJ)": -42.9, "r²SCAN-D4": -56.2, "LC-ωPBE-D3(BJ)": -51.6, "ωB97M-V in C-PCM": -72.4}, "energy_without_thermal_terms_by_ωB97M-V_kJ_per_mol": -131.7, "centre": "Si6", "centre's_charge": 2.1, "centre's_neighbours": [{"atoms": "Si6–O5", "group": "O(Zr), which leaves", "length_ang": 1.561, "bond_order": 0.91, "charge": -0.97, "hydrogen_bonds_accepted": 0}, {"atoms": "Si6–F7", "group": "F", "length_ang": 1.595, "bond_order": 0.64, "charge": -0.58, "hydrogen_bonds_accepted": 0, "angle_from_the_leaving_atom": 113}, {"atoms": "Si6–F8", "group": "F", "length_ang": 1.602, "bond_order": 0.62, "charge": -0.57, "hydrogen_bonds_accepted": 1, "angle_from_the_leaving_atom": 114}, {"atoms": "Si6–F9", "group": "F", "length_ang": 1.593, "bond_order": 0.64, "charge": -0.57, "hydrogen_bonds_accepted": 0, "angle_from_the_leaving_atom": 114}], "imaginary_modes_counted_as_real_per_cm": ["12i"]}, {"point": "saddle 1", "what": "Between the two ends of its descents, Si6–O12 forms.", "unstable_mode_per_cm": "57i", "that_mode_mostly_changes": ["Si6–O12"], "free_energy_at_25_C_kJ_per_mol": {"ωB97M-V": -21.3, "PBE0-D3(BJ)": -5.4, "r²SCAN-D4": -20.1, "LC-ωPBE-D3(BJ)": -16.4, "ωB97M-V in C-PCM": -30.4}, "energy_without_thermal_terms_by_ωB97M-V_kJ_per_mol": -99.9, "centre": "Si6", "centre's_charge": 2.06, "centre's_neighbours": [{"atoms": "Si6–O5", "group": "O(Zr), which leaves", "length_ang": 1.569, "bond_order": 0.89, "charge": -0.97, "hydrogen_bonds_accepted": 0}, {"atoms": "Si6–F7", "group": "F", "length_ang": 1.595, "bond_order": 0.64, "charge": -0.57, "hydrogen_bonds_accepted": 0, "angle_from_the_leaving_atom": 119}, {"atoms": "Si6–F8", "group": "F", "length_ang": 1.595, "bond_order": 0.64, "charge": -0.57, "hydrogen_bonds_accepted": 0, "angle_from_the_leaving_atom": 118}, {"atoms": "Si6–F9", "group": "F", "length_ang": 1.632, "bond_order": 0.58, "charge": -0.58, "hydrogen_bonds_accepted": 1, "angle_from_the_leaving_atom": 106}, {"atoms": "Si6–O12", "group": "O(P)", "length_ang": 2.606, "bond_order": 0.13, "charge": -1.07, "hydrogen_bonds_accepted": 0, "angle_from_the_leaving_atom": 84}]}, {"point": "intermediate 1", "what": "an adduct", "molecules": "SiZrH₁₀PO₁₀F₃ + H₂O", "free_energy_at_25_C_kJ_per_mol": {"ωB97M-V": -57.2, "PBE0-D3(BJ)": -44.4, "r²SCAN-D4": -57.9, "LC-ωPBE-D3(BJ)": -59.1, "ωB97M-V in C-PCM": -56.8}, "energy_without_thermal_terms_by_ωB97M-V_kJ_per_mol": -136.7, "centre": "Si6", "centre's_charge": 2.0, "centre's_neighbours": [{"atoms": "Si6–O5", "group": "O(Zr), which leaves", "length_ang": 1.637, "bond_order": 0.72, "charge": -0.89, "hydrogen_bonds_accepted": 0}, {"atoms": "Si6–F7", "group": "F", "length_ang": 1.638, "bond_order": 0.59, "charge": -0.6, "hydrogen_bonds_accepted": 0, "angle_from_the_leaving_atom": 120}, {"atoms": "Si6–F8", "group": "F", "length_ang": 1.734, "bond_order": 0.48, "charge": -0.61, "hydrogen_bonds_accepted": 1, "angle_from_the_leaving_atom": 92}, {"atoms": "Si6–F9", "group": "F", "length_ang": 1.636, "bond_order": 0.59, "charge": -0.61, "hydrogen_bonds_accepted": 0, "angle_from_the_leaving_atom": 121}, {"atoms": "Si6–O12", "group": "O(P)", "length_ang": 1.761, "bond_order": 0.54, "charge": -1.0, "hydrogen_bonds_accepted": 0, "angle_from_the_leaving_atom": 95}], "imaginary_modes_counted_as_real_per_cm": ["22i"]}, {"point": "saddle 2", "what": "Between the two ends of its descents, H23 moves from O16 to O5 and H26 moves from O14 to O16.", "unstable_mode_per_cm": "706i", "that_mode_mostly_changes": ["O5–H23", "O16–H23"], "free_energy_at_25_C_kJ_per_mol": {"ωB97M-V": -18.9, "PBE0-D3(BJ)": -7.6, "r²SCAN-D4": -26.5, "LC-ωPBE-D3(BJ)": -22.0, "ωB97M-V in C-PCM": -19.0}, "energy_without_thermal_terms_by_ωB97M-V_kJ_per_mol": -101.2, "centre": "Si6", "centre's_charge": 2.0, "centre's_neighbours": [{"atoms": "Si6–O5", "group": "O(Zr), which leaves", "length_ang": 1.669, "bond_order": 0.67, "charge": -0.92, "hydrogen_bonds_accepted": 1}, {"atoms": "Si6–F7", "group": "F", "length_ang": 1.73, "bond_order": 0.48, "charge": -0.61, "hydrogen_bonds_accepted": 1, "angle_from_the_leaving_atom": 90}, {"atoms": "Si6–F8", "group": "F", "length_ang": 1.63, "bond_order": 0.6, "charge": -0.59, "hydrogen_bonds_accepted": 0, "angle_from_the_leaving_atom": 124}, {"atoms": "Si6–F9", "group": "F", "length_ang": 1.624, "bond_order": 0.6, "charge": -0.59, "hydrogen_bonds_accepted": 0, "angle_from_the_leaving_atom": 119}, {"atoms": "Si6–O12", "group": "O(P)", "length_ang": 1.762, "bond_order": 0.54, "charge": -1.0, "hydrogen_bonds_accepted": 0, "angle_from_the_leaving_atom": 93}], "other_changing_bonds": [{"atoms": "O5–H23", "length_ang": 1.224, "bond_order": 0.39}, {"atoms": "O14–H26", "length_ang": 1.625, "bond_order": 0.14}, {"atoms": "O16–H23", "length_ang": 1.2, "bond_order": 0.42}]}, {"point": "intermediate 2", "what": "an adduct", "molecules": "SiZrH₁₀PO₁₀F₃ + H₂O", "free_energy_at_25_C_kJ_per_mol": {"ωB97M-V": -35.5, "PBE0-D3(BJ)": -18.7, "r²SCAN-D4": -33.7, "LC-ωPBE-D3(BJ)": -36.0, "ωB97M-V in C-PCM": -40.8}, "energy_without_thermal_terms_by_ωB97M-V_kJ_per_mol": -120.4, "centre": "Si6", "centre's_charge": 2.03, "centre's_neighbours": [{"atoms": "Si6–O5", "group": "OH(Zr), which leaves", "length_ang": 1.799, "bond_order": 0.49, "charge": -0.81, "hydrogen_bonds_accepted": 0}, {"atoms": "Si6–F7", "group": "F", "length_ang": 1.628, "bond_order": 0.6, "charge": -0.59, "hydrogen_bonds_accepted": 0, "angle_from_the_leaving_atom": 87}, {"atoms": "Si6–F8", "group": "F", "length_ang": 1.674, "bond_order": 0.55, "charge": -0.63, "hydrogen_bonds_accepted": 0, "angle_from_the_leaving_atom": 175}, {"atoms": "Si6–F9", "group": "F", "length_ang": 1.633, "bond_order": 0.6, "charge": -0.6, "hydrogen_bonds_accepted": 0, "angle_from_the_leaving_atom": 88}, {"atoms": "Si6–O12", "group": "O(P)", "length_ang": 1.664, "bond_order": 0.65, "charge": -0.99, "hydrogen_bonds_accepted": 0, "angle_from_the_leaving_atom": 93}]}, {"point": "held point 1", "what": "No lower saddle was found for this part, in which Si6–O5 breaks. In its place this is the structure relaxed with O5–Si6 held apart, from which DFT falls to the bonded side when it's let go.", "force_left_on_that_bond_eV_per_ang": 0.03, "free_energy_at_25_C_kJ_per_mol": {"ωB97M-V": -1.4, "PBE0-D3(BJ)": 14.4, "r²SCAN-D4": -0.8, "LC-ωPBE-D3(BJ)": 4.9, "ωB97M-V in C-PCM": -17.3}, "energy_without_thermal_terms_by_ωB97M-V_kJ_per_mol": -77.2, "centre": "Si6", "centre's_charge": 2.13, "centre's_neighbours": [{"atoms": "Si6–O5", "group": "OH(Zr), which leaves", "length_ang": 2.919, "bond_order": 0.06, "charge": -0.82, "hydrogen_bonds_accepted": 0}, {"atoms": "Si6–F7", "group": "F", "length_ang": 1.58, "bond_order": 0.67, "charge": -0.56, "hydrogen_bonds_accepted": 0, "angle_from_the_leaving_atom": 74}, {"atoms": "Si6–F8", "group": "F", "length_ang": 1.593, "bond_order": 0.65, "charge": -0.57, "hydrogen_bonds_accepted": 0, "angle_from_the_leaving_atom": 176}, {"atoms": "Si6–F9", "group": "F", "length_ang": 1.581, "bond_order": 0.67, "charge": -0.56, "hydrogen_bonds_accepted": 0, "angle_from_the_leaving_atom": 73}, {"atoms": "Si6–O12", "group": "O(P)", "length_ang": 1.593, "bond_order": 0.77, "charge": -0.99, "hydrogen_bonds_accepted": 0, "angle_from_the_leaving_atom": 75}]}, {"point": "the products' complex", "molecules": "SiHPO₄F₃⁻ + ZrH₉O₆⁺ + H₂O", "free_energy_at_25_C_kJ_per_mol": {"ωB97M-V": -3.2, "PBE0-D3(BJ)": 8.0, "r²SCAN-D4": -5.2, "LC-ωPBE-D3(BJ)": -0.1, "ωB97M-V in C-PCM": -10.9}, "energy_without_thermal_terms_by_ωB97M-V_kJ_per_mol": -80.0, "centre": "Si6", "centre's_charge": 2.14, "centre's_neighbours": [{"atoms": "Si6–O5", "group": "OH(Zr), which leaves", "length_ang": 3.967, "bond_order": 0, "charge": -0.82, "hydrogen_bonds_accepted": 1}, {"atoms": "Si6–F7", "group": "F", "length_ang": 1.583, "bond_order": 0.66, "charge": -0.56, "hydrogen_bonds_accepted": 0}, {"atoms": "Si6–F8", "group": "F", "length_ang": 1.585, "bond_order": 0.66, "charge": -0.57, "hydrogen_bonds_accepted": 0}, {"atoms": "Si6–F9", "group": "F", "length_ang": 1.584, "bond_order": 0.66, "charge": -0.56, "hydrogen_bonds_accepted": 0}, {"atoms": "Si6–O12", "group": "O(P)", "length_ang": 1.58, "bond_order": 0.8, "charge": -0.99, "hydrogen_bonds_accepted": 0}]}], "barrier": {"at_25_C_kJ_per_mol": {"ωB97M-V": 55.8, "PBE0-D3(BJ)": 58.8, "r²SCAN-D4": 57.1, "LC-ωPBE-D3(BJ)": 64.0, "ωB97M-V in C-PCM": 61.6}, "range_over_the_methods_kJ_per_mol": 8.2, "that_range_as_percent_of_ωB97M-V's_barrier": 15, "by_ωB97M-V_it_runs": "from intermediate 1 to held point 1", "its_parts_by_ωB97M-V_kJ_per_mol": {"energy_in_a_vacuum": -56.1, "the_continuum": 115.5, "zero_point_energy": -2.9, "thermal_enthalpy": 1.5, "minus_T_times_entropy": -2.2}, "the_same_rise_by_the_structures'_B3LYP-D4_kJ_per_mol": 64.7}, "rates": [{"celsius": 25, "barrier_by_ωB97M-V_kJ_per_mol": 55.8, "log10_of_the_rate_per_second_with_1_mol_per_L_of_etchant": {"ωB97M-V": 3.0, "PBE0-D3(BJ)": 2.5, "r²SCAN-D4": 2.8, "LC-ωPBE-D3(BJ)": 1.6, "ωB97M-V in C-PCM": 2.0}}, {"celsius": 80, "barrier_by_ωB97M-V_kJ_per_mol": 55.4, "log10_of_the_rate_per_second_with_1_mol_per_L_of_etchant": {"ωB97M-V": 4.7, "PBE0-D3(BJ)": 4.2, "r²SCAN-D4": 4.5, "LC-ωPBE-D3(BJ)": 3.5, "ωB97M-V in C-PCM": 3.8}}, {"celsius": 160, "barrier_by_ωB97M-V_kJ_per_mol": 54.9, "log10_of_the_rate_per_second_with_1_mol_per_L_of_etchant": {"ωB97M-V": 6.3, "PBE0-D3(BJ)": 6.0, "r²SCAN-D4": 6.2, "LC-ωPBE-D3(BJ)": 5.4, "ωB97M-V in C-PCM": 5.6}}], "net_reaction": {"about": "That bond's reaction with the neutral reagent, between separate molecules in the continuum with no explicit water, each at 1 mol/L but for water, which is pure. Against eight measured equilibria, ωB97M-V's net reactions are 28 kJ/mol (109%) too favourable for the four in which HF replaces a borate's OH, and 6 (47%) off on average for the rest.", "smiles": "O=P(O)(O)O + [OH][Zr]([OH])([OH])[O][Si](F)(F)F >> O=P(O)(O)O[Si](F)(F)F + [OH][Zr]([OH])([OH])[OH]", "free_energy_at_25_C_kJ_per_mol": {"ωB97M-V": 50.3, "PBE0-D3(BJ)": 49.7, "r²SCAN-D4": 48.2, "LC-ωPBE-D3(BJ)": 51.2, "CCSD(T)": 50.3, "ωB97M-V in C-PCM": 47.4}, "energy_without_thermal_terms_by_ωB97M-V_kJ_per_mol": 57.9}, "other_saddles_or_held_points": {"about": "These are the structures' own B3LYP-D4 energies, with no thermal terms, above the reactants' complex. None is on the paths above.", "list": [{"between": ["intermediate 2", "an adduct"], "is_a_saddle": true, "energy_kJ_per_mol": 41.0, "changing_bonds_ang": ["Si–O 2.38"]}, {"between": ["the products' complex", "an adduct"], "is_a_saddle": true, "energy_kJ_per_mol": 75.0, "changing_bonds_ang": ["O–Si 2.54", "O–H 1.74"]}]}, "starts_in_the_search": 10442, "doubts": ["Some of these results are doubtful; see the notes after them."], "series": ["SiF₃ bound to a metal through O, in which what changes is the group that leaves", "SiF₃–OZr(OH)₃ with each etchant"], "structures_ang": {"the separate cluster": ["O -0.303 1.540 -2.015", "Zr -0.789 0.687 -0.309", "O -1.140 2.047 1.068", "O -2.361 -0.472 -0.546", "O 0.768 -0.471 0.300", "Si 1.858 -1.507 0.729", "F 2.170 -2.601 -0.387", "F 3.264 -0.834 1.065", "F 1.464 -2.335 2.033", "H -0.682 1.417 -2.898", "H -1.049 3.010 1.025", "H -3.201 -0.481 -0.064"], "the reactants' complex": ["O -1.517 -0.559 0.072", "Zr 0.089 -1.695 1.190", "O -1.206 -3.093 1.690", "O 1.651 -2.381 2.184", "O 0.621 -2.207 -0.731", "Si 1.182 -2.048 -2.179", "F 2.196 -3.212 -2.583", "F 2.016 -0.701 -2.422", "F 0.067 -2.063 -3.316", "O -0.920 0.804 -2.030", "P -0.122 2.044 -1.746", "O 1.151 2.094 -2.724", "O -0.896 3.374 -2.175", "O 0.302 2.263 -0.317", "O -0.661 -0.354 2.832", "O -1.291 2.025 1.911", "O 1.336 0.177 0.871", "H -1.297 -0.038 -0.770", "H -2.163 -3.230 1.663", "H 2.572 -2.123 2.318", "H 1.884 0.486 1.609", "H -2.113 0.003 0.590", "H -1.292 3.343 -3.063", "H -0.900 0.586 2.547", "H -1.397 -0.686 3.371", "H -0.761 2.179 1.090", "H -1.111 2.785 2.485", "H 0.965 0.991 0.415", "H 1.615 1.239 -2.780"], "saddle 1": ["O -1.633 -1.296 -1.670", "Zr -1.392 0.188 0.100", "O -3.353 0.114 0.112", "O -1.088 -1.664 1.250", "O 0.576 0.115 -0.487", "Si 1.951 -0.228 -1.161", "F 2.568 -1.683 -0.943", "F 3.096 0.882 -1.155", "F 1.671 -0.300 -2.767", "O 1.216 0.770 3.030", "P 2.040 -0.493 2.508", "O 2.841 -0.168 1.288", "O 3.109 -0.686 3.698", "O 1.134 -1.704 2.453", "O -1.030 1.256 1.764", "O -0.109 1.791 -3.576", "O -1.524 1.834 -1.379", "H -0.935 -1.919 -1.930", "H -4.203 -0.032 -0.319", "H -0.181 -1.713 1.745", "H -2.404 2.162 -1.621", "H -2.475 -1.768 -1.776", "H 2.713 -0.954 4.544", "H 0.354 0.954 2.540", "H -1.720 1.536 2.384", "H 0.548 1.077 -3.493", "H 0.411 2.597 -3.723", "H -0.957 1.844 -2.216", "H -1.226 -2.513 0.801"], "intermediate 1": ["O -2.430 1.576 -1.836", "Zr -1.155 0.009 -0.755", "O -2.377 -1.318 -1.501", "O 0.055 1.853 -0.542", "O 0.058 -0.962 0.419", "Si 1.213 -1.550 1.419", "F 1.877 -0.582 2.562", "F 0.028 -2.004 2.601", "F 1.651 -3.126 1.370", "O 4.569 -0.009 -0.542", "P 2.959 0.007 -0.560", "O 2.554 -1.213 0.329", "O 2.459 1.306 0.036", "O 2.595 -0.231 -2.007", "O -2.366 0.609 0.967", "O -1.925 -0.335 3.318", "O 0.112 -0.216 -2.547", "H -2.402 2.521 -1.612", "H -2.952 -1.527 -2.249", "H 0.026 2.564 -1.201", "H 1.129 -0.224 -2.372", "H -3.352 1.370 -2.065", "H -1.182 -0.957 3.142", "H 4.953 0.150 0.336", "H -1.566 0.332 3.925", "H -2.217 0.268 1.917", "H -3.267 0.960 0.892", "H -0.093 -0.956 -3.140", "H 1.047 1.685 -0.303"], "saddle 2": ["O 1.745 1.230 0.704", "Zr 1.544 -0.922 0.180", "O 3.253 -1.248 -0.707", "O 0.921 -0.006 -1.827", "O -0.577 -0.766 0.498", "Si -2.014 -0.843 -0.347", "F -1.771 -2.536 -0.607", "F -2.132 -0.681 -1.964", "F -3.383 -1.186 0.458", "O -2.485 3.359 -0.399", "P -1.436 2.146 -0.353", "O -2.330 0.877 -0.125", "O -0.667 2.053 -1.643", "O -0.589 2.422 0.882", "O 1.942 -1.460 2.030", "O -0.868 0.475 2.555", "O 0.838 -2.902 -0.576", "H 2.352 1.759 0.160", "H 3.682 -1.413 -1.557", "H 0.337 0.819 -1.822", "H 1.248 -3.309 -1.355", "H 0.882 1.755 0.770", "H -0.715 -0.204 1.578", "H -3.090 3.333 -1.160", "H -0.086 0.370 3.124", "H -0.791 1.380 2.111", "H 2.728 -1.648 2.560", "H -0.144 -2.978 -0.669", "H 1.606 0.123 -2.501"], "intermediate 2": ["O -0.295 -1.115 -1.833", "Zr -1.704 -0.558 -0.156", "O -3.077 0.290 0.959", "O -3.060 -0.266 -1.956", "O -0.059 -0.366 1.189", "Si 1.482 -1.197 1.605", "F 0.918 -2.491 0.793", "F 2.831 -2.076 2.063", "F 1.159 -0.888 3.176", "O 3.836 1.432 -0.570", "P 2.349 0.851 -0.481", "O 2.418 -0.072 0.812", "O 1.463 2.045 -0.235", "O 2.032 0.003 -1.679", "O -2.147 -2.447 0.062", "O 0.094 2.103 2.117", "O -1.011 1.472 -0.902", "H 0.624 -0.682 -1.817", "H -3.417 1.181 1.113", "H -2.861 -0.755 -2.773", "H -1.168 1.695 -1.833", "H -0.160 -2.063 -1.986", "H -0.084 0.537 1.635", "H 4.516 0.767 -0.773", "H -1.931 -3.319 -0.293", "H 0.635 2.205 2.915", "H 0.700 2.291 1.361", "H -0.065 1.747 -0.690", "H -4.021 -0.322 -1.822"], "held point 1": ["O -0.166 -0.866 -0.919", "Zr -1.604 -0.061 0.625", "O -3.207 0.762 1.470", "O -2.845 0.221 -1.301", "O -0.223 0.239 2.042", "Si 2.392 -1.013 2.376", "F 1.511 -2.063 1.589", "F 3.777 -1.761 2.621", "F 1.812 -0.784 3.829", "O 4.117 1.631 0.007", "P 2.624 1.097 0.178", "O 2.699 0.360 1.628", "O 1.754 2.300 0.318", "O 2.294 0.052 -0.840", "O -2.060 -1.977 0.986", "O -1.496 -0.945 -3.327", "O -0.806 1.942 -0.171", "H 0.771 -0.509 -0.927", "H -4.062 1.075 1.145", "H -2.511 -0.196 -2.135", "H -0.989 2.168 -1.096", "H -0.469 -0.950 -1.851", "H 0.107 1.115 2.286", "H 4.778 0.940 -0.172", "H -1.559 -2.751 0.693", "H -1.228 -0.404 -4.087", "H -1.780 -1.795 -3.700", "H 0.170 2.115 -0.015", "H -3.799 0.057 -1.253"], "the products' complex": ["O 0.041 -0.739 -0.415", "Zr -1.686 0.462 0.489", "O -3.191 1.719 0.764", "O -2.554 0.014 -1.585", "O -0.385 0.986 1.983", "Si 2.571 -1.617 1.517", "F 2.271 -2.721 0.424", "F 3.741 -2.199 2.416", "F 1.301 -1.508 2.457", "O 1.963 1.933 1.589", "P 2.750 1.295 0.382", "O 3.023 -0.241 0.886", "O 1.853 1.157 -0.828", "O 4.073 1.946 0.226", "O -2.424 -1.208 1.212", "O -1.052 -1.993 -2.600", "O -0.595 2.145 -0.628", "H -0.194 -1.304 -1.187", "H -3.380 2.633 0.513", "H -2.728 0.752 -2.190", "H -0.970 2.466 -1.463", "H 0.783 -0.142 -0.706", "H -0.209 0.317 2.661", "H 1.005 1.586 1.728", "H -2.227 -2.151 1.285", "H -0.628 -1.933 -3.471", "H -1.419 -2.891 -2.551", "H 0.366 1.929 -0.798", "H -2.101 -0.695 -2.109"]}, "notes_on_the_results": {"doubts": ["The highest point of the climb is held point 1, and no saddle, so the barrier is only a rough one."]}, "run_times": ["search by a learned potential (OrbMol-v2) plus a model of solvation (29 atoms): 869 s on 32 vCPUs (Intel Xeon).", "convergence of saddles, with the descents to their ends, by B3LYP-D4 in C-PCM water, in PySCF, 8 runs (29 atoms): 443 to 2,006 s each on 16 vCPUs (AMD EPYC, Intel Xeon).", "relaxation of the lowest candidates by B3LYP-D4 in C-PCM water, in PySCF, 4 runs (29 atoms): 760 to 1,262 s each on 16 vCPUs (AMD EPYC).", "search by a learned potential (OrbMol-v2) plus a model of solvation, 6 runs (11 to 29 atoms): 78 to 2,063 s each on 16 vCPUs (AMD EPYC, Intel Xeon).", "vibrations by B3LYP-D4 in C-PCM water, in PySCF, 8 runs (29 atoms): 1,001 to 1,902 s each on 32 vCPUs (AMD EPYC, Intel Xeon).", "def2-TZVPD single points in PySCF, in four functionals in SMD water, and in ωB97M-V also in C-PCM and a vacuum, 9 runs (29 atoms): 969 to 1,945 s each on 8 vCPUs (AMD EPYC, Intel Xeon).", "relaxation of the lowest candidates by B3LYP-D4 in C-PCM water, in PySCF (12 atoms): 896 s on 8 vCPUs (AMD EPYC).", "vibrations by B3LYP-D4 in C-PCM water, in PySCF, 4 runs (11 to 17 atoms): 85 to 213 s each on 16 vCPUs (AMD EPYC).", "relaxation of the lowest candidates by B3LYP-D4 in C-PCM water, in PySCF, 5 runs (8 to 17 atoms): 66 to 437 s each on 4 vCPUs (AMD EPYC, Intel Xeon).", "def2-TZVPD single points in PySCF, in four functionals in SMD water, and in ωB97M-V also in C-PCM and a vacuum, 6 runs (8 to 17 atoms): 120 to 323 s each on 4 vCPUs (AMD EPYC, Intel Xeon).", "search by a learned potential (OrbMol-v2) plus a model of solvation, 2 runs (8 to 9 atoms): 161 to 228 s each on 4 vCPUs (AMD EPYC).", "vibrations by B3LYP-D4 in C-PCM water, in PySCF, 2 runs (8 to 9 atoms): 79 to 128 s each on 4 vCPUs (AMD EPYC)."]}